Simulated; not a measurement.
{"material": "amorphous Ti₀.₆Ga₀.₄O₁.₈ on GaN", "family": "amorphous insulators on GaN and silicon carbide", "design": {"channel": "GaN", "host": "Ti", "guest": "Ga", "share": 0.4, "nitrogen": 0}, "what": "one cell of amorphous Ti₀.₆Ga₀.₄O₁.₈", "formula": "Ga16Ti24O72", "method": "Quenched from the melt with the learned potential PET-MAD, which also gave the vibrations, and relaxed with its cell in r²SCAN (our DFT code). The gap with vibrations is from one snapshot, so its difference from the gap at rest is noisy. A gap is at Γ. It passes over one filled level for every 20 anions, and up to as many empty ones that are spread over fewer than ten atoms. The optical permittivity is from r²SCAN in VASP.", "check_against_measurements": {"summary": "Barriers for holes were compared with 18 photoemission values from three groups, mostly of simple oxides on GaN. A change of insulator within one group's values was 0.63 eV off, against 1.03 eV for predicting no change, but among the metal oxides alone it was hardly better than predicting no change. Barriers for electrons failed the same check (1.6 eV off, no better than no change), and oxynitrides, the interface's own dipole and the other properties are unchecked.", "properties": {"barrier for holes": {"bar": "missed, with an error in a change of 0.63 eV, where 0.5 was allowed and predicting no change gives 1.03", "least_change_taken_as_resolved": "0.65 eV"}}, "failed": {"barrier for electrons": "an error in a change of 1.63 eV, against a bar of 0.50 and 1.60 for predicting no change"}}, "caveats": ["The hybrid's gaps of these glasses can miss those of real films by about 2 eV either way. Silica's is 9.9 eV against a measured 8.9 (Afanas'ev and Stesmans, 2000), and MgO's barriers on GaN are 2.3 eV for holes and 0.1 for electrons, against a measured 1.2 and 2.8 (Supardan and colleagues, 2019)."], "caution": "Some of these results are doubtful; see the notes after them.", "quench_ps": 15.3, "partly_crystallised": false, "density_g_cm3": 3.869, "optical_permittivity_zz": 4.144, "gap_ev": {"r2scan": 3.532, "hse06": 4.767, "dielectric_dependent_pbe0": 5.45, "dielectric_dependent_pbe0_with_vibrations": 5.133}, "cations": {"Ga": {"anions_around": 4.562, "median_bond_angstrom": 1.875}, "Ti": {"anions_around": 5.208, "median_bond_angstrom": 1.933}}, "largest_force_left_ev_angstrom": 0.04, "structure_from_learned_potential": {"lattice_angstrom": [[11.337, 0.0, 0.0], [0.0, 11.337, 0.0], [0.0, 0.0, 11.337]], "sites_fractional": [["Ga", 0.3433, 0.7528, 0.4622], ["O", 0.2756, 0.4125, 0.0097], ["Ti", 0.0781, 0.0173, 0.9153], ["O", 0.7911, 0.4654, 0.2064], ["Ti", 0.4776, 0.9364, 0.648], ["Ga", 0.8773, 0.6139, 0.6914], ["Ga", 0.3812, 0.8753, 0.2123], ["O", 0.0012, 0.897, 0.3042], ["O", 0.4519, 0.049, 0.9736], ["O", 0.5713, 0.0668, 0.7044], ["O", 0.3554, 0.6047, 0.1609], ["Ti", 0.5486, 0.5605, 0.5523], ["Ti", 0.7396, 0.8068, 0.5413], ["O", 0.1961, 0.7475, 0.3922], ["O", 0.142, 0.6547, 0.9848], ["O", 0.5578, 0.2576, 0.8654], ["O", 0.2271, 0.9818, 0.9891], ["Ti", 0.8694, 0.4332, 0.9112], ["O", 0.5067, 0.8342, 0.7708], ["Ga", 0.9702, 0.2247, 0.0372], ["O", 0.0826, 0.0282, 0.7575], ["O", 0.8196, 0.288, 0.9862], ["Ga", 0.2211, 0.5466, 0.0851], ["Ti", 0.4524, 0.5393, 0.2912], ["O", 0.5674, 0.883, 0.5282], ["O", 0.2438, 0.8394, 0.807], ["O", 0.1363, 0.1778, 0.9578], ["O", 0.7055, 0.4701, 0.9346], ["O", 0.4792, 0.2587, 0.607], ["O", 0.5535, 0.3418, 0.0891], ["Ti", 0.6714, 0.8018, 0.8287], ["Ti", 0.9449, 0.5645, 0.1797], ["O", 0.4085, 0.603, 0.4475], ["O", 0.3543, 0.0508, 0.7179], ["O", 0.7252, 0.2302, 0.6172], ["Ti", 0.1474, 0.8407, 0.2781], ["Ga", 0.6658, 0.461, 0.0954], ["O", 0.649, 0.6714, 0.5284], ["Ti", 0.0083, 0.1028, 0.588], ["O", 0.4872, 0.8217, 0.0931], ["O", 0.047, 0.401, 0.3854], ["O", 0.3404, 0.8294, 0.6071], ["Ti", 0.1226, 0.554, 0.7267], ["Ga", 0.2246, 0.9532, 0.6905], ["O", 0.8409, 0.8105, 0.9201], ["O", 0.3846, 0.404, 0.2836], ["Ga", 0.737, 0.435, 0.3597], ["Ti", 0.481, 0.6705, 0.0398], ["Ti", 0.6086, 0.2184, 0.4789], ["Ti", 0.3073, 0.125, 0.9919], ["O", 0.0147, 0.2349, 0.1884], ["Ga", 0.8062, 0.9595, 0.0086], ["O", 0.1595, 0.0142, 0.5517], ["O", 0.768, 0.8427, 0.3887], ["Ti", 0.9637, 0.7153, 0.9593], ["Ti", 0.0743, 0.2566, 0.3324], ["Ga", 0.8446, 0.3409, 0.618], ["O", 0.795, 0.8986, 0.1582], ["Ti", 0.6059, 0.5397, 0.8015], ["O", 0.0902, 0.5133, 0.1755], ["O", 0.4859, 0.6162, 0.7021], ["O", 0.9391, 0.0608, 0.9952], ["O", 0.6521, 0.0661, 0.4685], ["O", 0.1644, 0.4087, 0.7655], ["O", 0.239, 0.2071, 0.3575], ["O", 0.3398, 0.2408, 0.8725], ["O", 0.9928, 0.6378, 0.8107], ["O", 0.4006, 0.0222, 0.4913], ["O", 0.0165, 0.3653, 0.9548], ["O", 0.3446, 0.2025, 0.1213], ["O", 0.5922, 0.6807, 0.9259], ["O", 0.723, 0.8892, 0.6978], ["O", 0.4413, 0.8269, 0.3532], ["O", 0.8312, 0.4541, 0.4953], ["Ti", 0.7414, 0.071, 0.6784], ["O", 0.2492, 0.6298, 0.6958], ["O", 0.8744, 0.0216, 0.5949], ["Ti", 0.524, 0.9915, 0.3946], ["Ti", 0.4584, 0.1842, 0.7391], ["O", 0.2422, 0.8105, 0.1405], ["O", 0.7763, 0.1047, 0.825], ["O", 0.0233, 0.5548, 0.5974], ["O", 0.4973, 0.0004, 0.2217], ["O", 0.6278, 0.4617, 0.6618], ["O", 0.8609, 0.4471, 0.7469], ["O", 0.5708, 0.579, 0.1596], ["O", 0.2462, 0.9681, 0.2968], ["O", 0.9726, 0.2453, 0.6437], ["O", 0.7319, 0.6527, 0.7667], ["O", 0.7094, 0.2805, 0.3794], ["Ga", 0.3686, 0.7241, 0.7583], ["Ti", 0.4453, 0.3513, 0.9725], ["O", 0.9585, 0.7246, 0.1374], ["O", 0.8691, 0.7286, 0.5801], ["O", 0.5868, 0.4899, 0.3918], ["O", 0.3566, 0.7001, 0.9317], ["Ga", 0.1743, 0.3347, 0.9045], ["O", 0.0581, 0.8552, 0.949], ["Ga", 0.254, 0.0618, 0.4312], ["Ga", 0.9735, 0.5288, 0.4489], ["Ti", 0.2222, 0.7992, 0.9673], ["Ga", 0.693, 0.1983, 0.9333], ["O", 0.898, 0.5613, 0.0115], ["O", 0.9199, 0.6295, 0.3322], ["O", 0.0156, 0.1488, 0.431], ["O", 0.493, 0.177, 0.3633], ["Ga", 0.3788, 0.2443, 0.2746], ["O", 0.4784, 0.4873, 0.9077], ["O", 0.6862, 0.0934, 0.0583], ["Ti", 0.8695, 0.8168, 0.2672], ["Ti", 0.5606, 0.9877, 0.0655], ["O", 0.6543, 0.911, 0.9483]]}, "structure_after_r2scan": {"lattice_angstrom": [[11.463, 0.187, -0.043], [0.187, 11.685, 0.011], [-0.043, 0.011, 10.949]], "sites_fractional": [["Ga", 0.3495, 0.7548, 0.4625], ["O", 0.2726, 0.412, 0.0116], ["Ti", 0.0837, 0.0187, 0.9235], ["O", 0.7878, 0.4609, 0.2026], ["Ti", 0.4807, 0.9378, 0.6558], ["Ga", 0.8777, 0.6146, 0.6874], ["Ga", 0.3803, 0.8821, 0.2118], ["O", 0.0024, 0.8963, 0.3001], ["O", 0.4507, 0.0485, 0.9629], ["O", 0.5694, 0.0626, 0.7121], ["O", 0.3518, 0.6, 0.1591], ["Ti", 0.5531, 0.563, 0.5456], ["Ti", 0.7345, 0.8012, 0.5303], ["O", 0.1992, 0.7578, 0.4025], ["O", 0.1407, 0.6584, 0.9837], ["O", 0.554, 0.2558, 0.8657], ["O", 0.2302, 0.9835, 0.9982], ["Ti", 0.8668, 0.4336, 0.9128], ["O", 0.5083, 0.8314, 0.7749], ["Ga", 0.9651, 0.2235, 0.0348], ["O", 0.0858, 0.0277, 0.7594], ["O", 0.8159, 0.2846, 0.9799], ["Ga", 0.2169, 0.546, 0.0851], ["Ti", 0.4482, 0.5324, 0.2884], ["O", 0.5695, 0.884, 0.5279], ["O", 0.2414, 0.8414, 0.8093], ["O", 0.1416, 0.1773, 0.9535], ["O", 0.7024, 0.4681, 0.934], ["O", 0.4801, 0.2532, 0.6086], ["O", 0.5455, 0.3491, 0.0933], ["Ti", 0.6729, 0.7965, 0.8277], ["Ti", 0.9372, 0.5643, 0.1797], ["O", 0.4116, 0.607, 0.4426], ["O", 0.3545, 0.0476, 0.7222], ["O", 0.7273, 0.2236, 0.6348], ["Ti", 0.1515, 0.8497, 0.2848], ["Ga", 0.658, 0.4599, 0.0963], ["O", 0.6495, 0.6704, 0.516], ["Ti", 0.0112, 0.1022, 0.5959], ["O", 0.4814, 0.8237, 0.0908], ["O", 0.0668, 0.389, 0.3949], ["O", 0.3462, 0.8327, 0.61], ["Ti", 0.1256, 0.5652, 0.7288], ["Ga", 0.2281, 0.9537, 0.6914], ["O", 0.8436, 0.8191, 0.9082], ["O", 0.38, 0.4021, 0.2917], ["Ga", 0.7379, 0.4267, 0.3607], ["Ti", 0.4776, 0.6758, 0.0422], ["Ti", 0.6084, 0.2155, 0.4848], ["Ti", 0.3089, 0.1245, 0.9903], ["O", 0.017, 0.2342, 0.1887], ["Ga", 0.8044, 0.9748, 0.9788], ["O", 0.1634, 0.0154, 0.5498], ["O", 0.7583, 0.8435, 0.3725], ["Ti", 0.9628, 0.7226, 0.9557], ["Ti", 0.0825, 0.2502, 0.3346], ["Ga", 0.8423, 0.3326, 0.6258], ["O", 0.8059, 0.9259, 0.1411], ["Ti", 0.6032, 0.543, 0.8027], ["O", 0.0845, 0.518, 0.1735], ["O", 0.488, 0.6218, 0.6973], ["O", 0.9449, 0.0665, 0.996], ["O", 0.6557, 0.0651, 0.4841], ["O", 0.1635, 0.4236, 0.7736], ["O", 0.2458, 0.2041, 0.3592], ["O", 0.3377, 0.244, 0.8699], ["O", 0.993, 0.6522, 0.8038], ["O", 0.4064, 0.0246, 0.4932], ["O", 0.0118, 0.3589, 0.9565], ["O", 0.3492, 0.2029, 0.1202], ["O", 0.5907, 0.6778, 0.9271], ["O", 0.7217, 0.8857, 0.6935], ["O", 0.4427, 0.8316, 0.3555], ["O", 0.8383, 0.4379, 0.4956], ["Ti", 0.7401, 0.0613, 0.6732], ["O", 0.2502, 0.6357, 0.691], ["O", 0.8786, 0.0244, 0.5998], ["Ti", 0.5296, 0.9905, 0.3978], ["Ti", 0.4562, 0.1793, 0.7437], ["O", 0.243, 0.8075, 0.1467], ["O", 0.7707, 0.0815, 0.8381], ["O", 0.0226, 0.5563, 0.5984], ["O", 0.4978, 0.999, 0.2223], ["O", 0.6301, 0.4651, 0.6596], ["O", 0.8645, 0.4496, 0.7463], ["O", 0.5651, 0.5783, 0.1607], ["O", 0.2488, 0.9731, 0.2929], ["O", 0.972, 0.2391, 0.6568], ["O", 0.7326, 0.6517, 0.7653], ["O", 0.7091, 0.278, 0.3871], ["Ga", 0.368, 0.726, 0.7554], ["Ti", 0.4403, 0.3547, 0.9693], ["O", 0.9333, 0.7229, 0.1369], ["O", 0.865, 0.7285, 0.5735], ["O", 0.587, 0.4834, 0.3899], ["O", 0.3541, 0.6978, 0.9306], ["Ga", 0.1702, 0.3335, 0.9069], ["O", 0.0583, 0.8582, 0.9592], ["Ga", 0.2605, 0.0626, 0.4317], ["Ga", 0.9797, 0.5073, 0.4504], ["Ti", 0.2186, 0.7985, 0.9713], ["Ga", 0.691, 0.1999, 0.9313], ["O", 0.8992, 0.5642, 0.999], ["O", 0.9181, 0.6063, 0.3377], ["O", 0.0196, 0.1488, 0.435], ["O", 0.5003, 0.1761, 0.3628], ["Ga", 0.3827, 0.2473, 0.2777], ["O", 0.4765, 0.484, 0.8991], ["O", 0.6722, 0.0978, 0.0567], ["Ti", 0.8667, 0.836, 0.2501], ["Ti", 0.561, 0.9898, 0.0609], ["O", 0.653, 0.9039, 0.9518]]}, "notes_on_the_results": {"known_limit": "Against 12 measured cases on GaN and SiC, ten of this method's conduction edges were within about 0.8 eV, as often high as low. MgO's was about 3 eV too low, and that of an oxide of Al and Ti 1.5 eV too high. So a change in the barrier for electrons between insulators was no better than predicting none. "}, "run_times": ["r²SCAN and HSE06 on the channel's crystal in our DFT code (4 atoms): 11 s on 16 vCPUs (Intel Xeon).", "melt, quench and vibrations of the glass with PET-MAD, 6 runs (112 atoms): 2,426 to 2,593 s each on 4 vCPUs (AMD EPYC).", "r²SCAN relaxation of the glass in our DFT code, 6 runs (112 atoms): 169 to 519 s each on 16 vCPUs (AMD EPYC).", "levels of the glass in our DFT code, once with HSE06 and twice with dielectric-dependent PBE0, 6 runs (112 atoms): 354 to 638 s each on 16 vCPUs (AMD EPYC).", "melt and quench of the insulator on the channel with PET-MAD, 10 runs (289 atoms): 743 to 1,578 s each on 16 vCPUs (AMD EPYC, Intel Xeon).", "r²SCAN relaxation of the stack in our DFT code, 10 runs (379 atoms): 341 to 715 s each on 16 vCPUs (AMD EPYC)."]}